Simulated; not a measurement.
{"formula": "ZrNiSi", "space_group": "Pnma", "property": "orbital make-up of the electronic states", "method": {"name": "r²SCAN, with Löwdin's projections of the states", "program": "our DFT code", "known_error": "In our tests on 61 crystals, our DFT code and VASP agreed within 0.05 eV on a centre and 1 point on a share nine times in ten, but another choice of orbitals often changes a share by 10 to 60% of itself, and typically moves a centre by 0.1 eV, or by 0.3 for an early metal's d and 0.7 for a metal's p."}, "notes": ["Our DFT code projects the states on free atoms' orbitals, made orthogonal by Löwdin's method, and our own script averages over energy, so counts and shares are approximate.", "A shell's centre is the mean energy of the middle 80% of its filled states, over all its element's atoms, and its marks are the means around their 10% and 90% points. Its count includes its share of the bonds, so a formally empty shell has one too.", "Energies are from the Fermi level, and states are counted down to −12 eV, or −17 for Zr 4d and Si 3p. A shell may have gaps between its marks, so its centre is a mean and needn't be a level. Weight in a distant band can pull a mark far out, and the centre too.", "Densities of states are of both spins, and are converged to about 5%, except beside narrow peaks and in dips. Those at the Fermi level are averaged over about 0.1 eV, so beside a steep edge they take in its tail.", "The rest of the states lies in shells that aren't named, such as most elements' outer s, or in no orbital, as between the atoms. Most metals' empty p shells aren't projected on, so their neighbours' counts and shares take in part of that weight."], "caution": "The crystal's structure or ground state is in some doubt; see the notes after the results.", "values": {"filled_shells": {"Zr 4d": {"electrons_per_atom": 3.2, "centre_eV": -2.51, "lower_mark_eV": -6.5, "upper_mark_eV": -0.6}, "Ni 3d": {"electrons_per_atom": 8.8, "centre_eV": -2.44, "lower_mark_eV": -3.9, "upper_mark_eV": -1.1}, "Si 3p": {"electrons_per_atom": 3.2, "centre_eV": -3.45, "lower_mark_eV": -5.5, "upper_mark_eV": -1.1}}, "states_at_the_fermi_level_per_eV_per_atom": 0.16, "mean_states_per_eV_per_atom_in_ranges_from_the_fermi_level": {"−1.5 to 0 eV": 0.65, "−0.3 to 0 eV": 0.21, "0 to 0.3 eV": 0.5, "0 to 1.5 eV": 0.48}, "shares_at_the_fermi_level_percent": {"Zr 4d": 46, "Ni 3d": 38, "Si 3p": 12, "the rest": 4}, "states_at_the_fermi_level_per_eV_per_atom_of_its_element": {"Zr 4d": 0.22, "Ni 3d": 0.18, "Si 3p": 0.057}}, "structure": {"cell": {"a": 6.467, "b": 3.799, "c": 7.252}, "sites": [["Zr", "4c", 0.0152, 0.25, 0.187], ["Ni", "4c", 0.1396, 0.25, 0.5613], ["Si", "4c", 0.2747, 0.25, 0.8885]], "relaxed_in": "r²SCAN", "starting_structure": "a calculated one from the Materials Project"}, "ground_state": {"method": "r²SCAN", "program": "our DFT code", "energy_above_hull_meV_per_atom": 0, "magnetic_order": "none"}, "notes_on_the_results": {"notes": ["Within 1.5 eV of the Fermi level the density of states, per eV and atom and averaged over about 0.1 eV, is highest (1.01) at −0.65 eV. Within 1.5 eV of the Fermi level it is lowest (0.13) at −0.05 eV.", "The remaining notes are on the crystal's structure and ground state.", "Learned potentials relaxed some other structures of this formula and put them higher, and DFT didn't calculate them, so one may still be lower."]}, "run_times": {"this_property": ["Our DFT code, r²SCAN single point with density of states (12 atoms, 270 k-points, 1,530-point k-mesh for the density of states): 21 s on 16 vCPUs (AMD EPYC)."]}}